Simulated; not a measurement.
{"series": "A molecule breaks one of a surface atom's bonds (the etchant: HF; the proton's relay: NH₃; the surface: Ge(100)-(2×1), with one H on each dimer atom; the site: 1; the atom's end groups: F; the atom's bonds to the solid: 3; the kind of bond: one to the solid)", "what_changes": "the bond", "about": "These values are gathered from the members' own records, and the series may have further members that aren't given here. A pair of members is compared in the methods that have both. The methods disagree on it if two put it in opposite orders, each by more than any stated margin, and it's otherwise too close to tell if one is within that margin. Signs are counted likewise. A percentage is null where the mean size is within the margin. Agreement between methods doesn't show that they're right.", "quantities": [{"quantity": "the adsorption energy, in eV", "methods_and_checks": ["Plane-wave PAW DFT on slabs in VASP 6.6.1, with no zero-point terms. A learned potential proposed the structures, r²SCAN+rVV10 converged them, and any other method is a single point on those. Where 17 saddles from the same search were set against experiments, mostly for small molecules on silicon and metals, r²SCAN+rVV10's energy from the gas was off by 0.38 eV on average (70% of their mean size), and too low in 16. Against seven measured activation energies of eliminations from silanes, halodisilanes and germanes in the gas, r²SCAN+rVV10 with zero-point terms was off by 0.18 eV on average (8%), and missed our mark on the changes between like reactions (0.28 eV off, or about 100% of their mean size). On those molecules ωB97M-V (7%) and CCSD(T) (5%) met our marks. The highest step of one atom's removal didn't predict the measured activation energies of eight whole etches of Si and SiO₂, and missed our mark. Three of those, all by halogens or their atoms, had a stage for which no path to a stable product was found, and the other five were off by 0.8 eV on average (about 80%). These checks, and any counts of repeated searches, are from calculations in our DFT code, another code. The quickest 26 of 28 steps that were searched afresh in both codes had the same sort of outcome, though in one a search found only a part of the path. Their r²SCAN+rVV10 barriers and other energies differed by a mean 0.018 eV (under 2%), and by at most 0.05 eV but for two reaction energies (0.13 and 0.28 eV), whose searches probably found different products. The other 2 weren't compared. RPBE has no dispersion term, so can put a state that dispersion binds, as it does a large adsorbed molecule, far too high. The methods' agreement is therefore also counted without it. A value “on a cluster” is a hybrid's on the slab, corrected to the named method on a cluster that is cut from it, and so isn't independent of that hybrid's."], "members": [{"member": "to *Ge (a back bond)", "note": "Its own record lists a doubt. Its path starts with one bond already parted, for which no saddle was located.", "r²SCAN+rVV10": -1.27, "HSE06-D3(BJ)": -1.12, "rev-vdW-DF2": -1.19, "RPBE": -0.37, "ωB97M-V on a cluster": -1.08}, {"member": "to *GeH (a dimer bond)", "r²SCAN+rVV10": -1.26, "HSE06-D3(BJ)": -1.13, "rev-vdW-DF2": -1.19, "RPBE": -0.37, "ωB97M-V on a cluster": -1.04}], "agreement": {"margin": 0.03, "all methods but RPBE and ωB97M-V on a cluster": {"on_each_member's_sign": {"agree": 2, "disagree": 0}, "on_each_pair's_order": {"agree": 0, "disagree": 0, "too_close_to_tell": 1}}, "all methods": {"on_each_member's_sign": {"agree": 2, "disagree": 0}, "on_each_pair's_order": {"agree": 0, "disagree": 0, "too_close_to_tell": 1}}, "HSE06-D3(BJ) against r²SCAN+rVV10": {"on_each_member's_sign": {"agree": 2, "disagree": 0}, "on_each_pair's_order": {"agree": 0, "disagree": 0, "too_close_to_tell": 1}, "mean_difference": 0.14, "mean_absolute_difference_as_percent_of_the_mean_size": 11.1, "mean_absolute_difference_in_changes_between_members_as_percent_of_their_mean_size": null}, "rev-vdW-DF2 against r²SCAN+rVV10": {"on_each_member's_sign": {"agree": 2, "disagree": 0}, "on_each_pair's_order": {"agree": 0, "disagree": 0, "too_close_to_tell": 1}, "mean_difference": 0.075, "mean_absolute_difference_as_percent_of_the_mean_size": 5.9, "mean_absolute_difference_in_changes_between_members_as_percent_of_their_mean_size": null}, "RPBE against r²SCAN+rVV10": {"on_each_member's_sign": {"agree": 2, "disagree": 0}, "on_each_pair's_order": {"agree": 0, "disagree": 0, "too_close_to_tell": 1}, "mean_difference": 0.895, "mean_absolute_difference_as_percent_of_the_mean_size": 70.8, "mean_absolute_difference_in_changes_between_members_as_percent_of_their_mean_size": null}, "ωB97M-V on a cluster against r²SCAN+rVV10": {"on_each_member's_sign": {"agree": 2, "disagree": 0}, "on_each_pair's_order": {"agree": 0, "disagree": 0, "too_close_to_tell": 1}, "mean_difference": 0.205, "mean_absolute_difference_as_percent_of_the_mean_size": 16.2, "mean_absolute_difference_in_changes_between_members_as_percent_of_their_mean_size": null}}}, {"quantity": "the reaction energy, in eV", "methods_and_checks": ["Plane-wave PAW DFT on slabs in VASP 6.6.1, with no zero-point terms. A learned potential proposed the structures, r²SCAN+rVV10 converged them, and any other method is a single point on those. Where 17 saddles from the same search were set against experiments, mostly for small molecules on silicon and metals, r²SCAN+rVV10's energy from the gas was off by 0.38 eV on average (70% of their mean size), and too low in 16. Against seven measured activation energies of eliminations from silanes, halodisilanes and germanes in the gas, r²SCAN+rVV10 with zero-point terms was off by 0.18 eV on average (8%), and missed our mark on the changes between like reactions (0.28 eV off, or about 100% of their mean size). On those molecules ωB97M-V (7%) and CCSD(T) (5%) met our marks. The highest step of one atom's removal didn't predict the measured activation energies of eight whole etches of Si and SiO₂, and missed our mark. Three of those, all by halogens or their atoms, had a stage for which no path to a stable product was found, and the other five were off by 0.8 eV on average (about 80%). These checks, and any counts of repeated searches, are from calculations in our DFT code, another code. The quickest 26 of 28 steps that were searched afresh in both codes had the same sort of outcome, though in one a search found only a part of the path. Their r²SCAN+rVV10 barriers and other energies differed by a mean 0.018 eV (under 2%), and by at most 0.05 eV but for two reaction energies (0.13 and 0.28 eV), whose searches probably found different products. The other 2 weren't compared. RPBE has no dispersion term, so can put a state that dispersion binds, as it does a large adsorbed molecule, far too high. The methods' agreement is therefore also counted without it. A value “on a cluster” is a hybrid's on the slab, corrected to the named method on a cluster that is cut from it, and so isn't independent of that hybrid's."], "members": [{"member": "to *Ge (a back bond)", "note": "Its own record lists a doubt.", "r²SCAN+rVV10": -0.01, "HSE06-D3(BJ)": 0.21, "rev-vdW-DF2": 0.09, "RPBE": 0.41, "ωB97M-V on a cluster": 0.08}, {"member": "to *GeH (a dimer bond)", "r²SCAN+rVV10": -0.66, "HSE06-D3(BJ)": -0.5, "rev-vdW-DF2": -0.54, "RPBE": -0.16, "ωB97M-V on a cluster": -0.65}], "agreement": {"margin": 0.03, "all methods but RPBE and ωB97M-V on a cluster": {"on_each_member's_sign": {"agree": 1, "disagree": 0, "too_close_to_tell": 1}, "on_each_pair's_order": {"agree": 1, "disagree": 0}}, "all methods": {"on_each_member's_sign": {"agree": 1, "disagree": 0, "too_close_to_tell": 1}, "on_each_pair's_order": {"agree": 1, "disagree": 0}}, "HSE06-D3(BJ) against r²SCAN+rVV10": {"on_each_member's_sign": {"agree": 1, "disagree": 0, "too_close_to_tell": 1}, "on_each_pair's_order": {"agree": 1, "disagree": 0}, "mean_difference": 0.19, "mean_absolute_difference_as_percent_of_the_mean_size": 56.7, "mean_absolute_difference_in_changes_between_members_as_percent_of_their_mean_size": 9.2}, "rev-vdW-DF2 against r²SCAN+rVV10": {"on_each_member's_sign": {"agree": 1, "disagree": 0, "too_close_to_tell": 1}, "on_each_pair's_order": {"agree": 1, "disagree": 0}, "mean_difference": 0.11, "mean_absolute_difference_as_percent_of_the_mean_size": 32.8, "mean_absolute_difference_in_changes_between_members_as_percent_of_their_mean_size": 3.1}, "RPBE against r²SCAN+rVV10": {"on_each_member's_sign": {"agree": 1, "disagree": 0, "too_close_to_tell": 1}, "on_each_pair's_order": {"agree": 1, "disagree": 0}, "mean_difference": 0.46, "mean_absolute_difference_as_percent_of_the_mean_size": 137.3, "mean_absolute_difference_in_changes_between_members_as_percent_of_their_mean_size": 12.3}, "ωB97M-V on a cluster against r²SCAN+rVV10": {"on_each_member's_sign": {"agree": 1, "disagree": 0, "too_close_to_tell": 1}, "on_each_pair's_order": {"agree": 1, "disagree": 0}, "mean_difference": 0.05, "mean_absolute_difference_as_percent_of_the_mean_size": 14.9, "mean_absolute_difference_in_changes_between_members_as_percent_of_their_mean_size": 12.3}}}]}